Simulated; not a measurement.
{"series": "Layers of C2H4*, on the faces of conductors", "what_changes": "the face", "about": "These values are gathered from the members' own records, and the series may have further members that aren't given here. A pair of members is compared in the methods that have both. The methods disagree on it if two put it in opposite orders, each by more than any stated margin, and it's otherwise too close to tell if one is within that margin. Signs are counted likewise. A percentage is null where the mean size is within the margin. Agreement between methods doesn't show that they're right.", "quantities": [{"quantity": "the rise in the mean energy of a copy from a lone one to 3 a nm², with the layer's energy taken as linear between the calculated counts, in eV", "methods_and_checks": ["Plane-wave PAW DFT. rev-vdW-DF2 made the structures and vibrations, from starts that learned potentials proposed, and r²SCAN+rVV10, optB88-vdW and RPBE are single points on those structures. optB88-vdW is close kin to rev-vdW-DF2, so their agreement shows little. RPBE has no dispersion, so it binds large fragments too weakly, to the slab and to each other. A star marks what is adsorbed. Energies are electronic, with no zero-point energy unless they say so. PET-MAD ran with D3 dispersion. Each layer is the lowest that was found with every copy whole and touching the slab, and with no atom of the slab over about 1.8 Å from its site. It has to repeat with the cell, so an order that doesn't fit is missed. Copies may not come within bonding distance, of about 1.25 single bonds, except by metal, Si or B atoms, or as bare P. Nothing here tests a layer against breaking up, or against a compound of the film. Against the 7 densest layers seen in vacuum on Ru and Rh, the mean absolute error was 0.10 of a layer (17% of the mean size) in rev-vdW-DF2, 0.14 (23%) in r²SCAN+rVV10, 0.10 (17%) in optB88-vdW and 0.08 (14%) in RPBE. Ours end where one more molecule binds by under 30 kT, partly at assumed temperatures, and Cl's and Br's were 56% and 31% too dense in rev-vdW-DF2, though slow sticking may limit the measured ones. Against 2 measured falls of binding with coverage on Ru, the mean absolute error was 0.18 eV (41% of the mean size) in rev-vdW-DF2, 0.15 (34%) in r²SCAN+rVV10, 0.18 (40%) in optB88-vdW and 0.07 (16%) in RPBE. So rev-vdW-DF2 met our pass mark (20% in the layers, and 0.2 eV and 50% in the falls). No measured case was of a large ligand, or on Mo or a compound."], "members": [{"member": "Ir(100)", "rev-vdW-DF2": 0.03, "r²SCAN+rVV10": 0.03, "optB88-vdW": 0.02, "RPBE": 0.07}, {"member": "Ir(111)", "rev-vdW-DF2": 0.04, "r²SCAN+rVV10": 0.05, "optB88-vdW": 0.04, "RPBE": 0.08}, {"member": "Ir(211)", "rev-vdW-DF2": 0.05, "r²SCAN+rVV10": 0.05, "optB88-vdW": 0.05, "RPBE": 0.09}, {"member": "IrSi(011)", "rev-vdW-DF2": -0.08, "r²SCAN+rVV10": -0.07, "optB88-vdW": -0.08, "RPBE": -0.01}, {"member": "MnP-type RhSi(011)", "note": "Its own record lists doubts.", "rev-vdW-DF2": 0.08, "r²SCAN+rVV10": 0.09, "optB88-vdW": 0.14, "RPBE": 0.28}, {"member": "Rh(100)", "rev-vdW-DF2": 0.03, "r²SCAN+rVV10": 0.03, "optB88-vdW": 0.02, "RPBE": 0.07}, {"member": "Rh(111)", "rev-vdW-DF2": 0.06, "r²SCAN+rVV10": 0.06, "optB88-vdW": 0.05, "RPBE": 0.08}, {"member": "Rh(211)", "rev-vdW-DF2": 0.06, "r²SCAN+rVV10": 0.09, "optB88-vdW": 0.03, "RPBE": 0.1}, {"member": "RhAl(110)", "rev-vdW-DF2": 0.07, "r²SCAN+rVV10": 0.07, "optB88-vdW": 0.05, "RPBE": 0.09}], "agreement": {"margin": 0.03, "all methods but RPBE": {"on_each_member's_sign": {"agree": 6, "disagree": 0, "too_close_to_tell": 3}, "on_each_pair's_order": {"agree": 11, "disagree": 0, "too_close_to_tell": 25}}, "all methods": {"on_each_member's_sign": {"agree": 5, "disagree": 0, "too_close_to_tell": 4}, "on_each_pair's_order": {"agree": 11, "disagree": 0, "too_close_to_tell": 25}}, "r²SCAN+rVV10 against rev-vdW-DF2": {"on_each_member's_sign": {"agree": 7, "disagree": 0, "too_close_to_tell": 2}, "on_each_pair's_order": {"agree": 13, "disagree": 0, "too_close_to_tell": 23}, "mean_difference": 0.00667, "mean_absolute_difference_as_percent_of_the_mean_size": 12.0, "mean_absolute_difference_in_changes_between_members_as_percent_of_their_mean_size": 21.4}, "optB88-vdW against rev-vdW-DF2": {"on_each_member's_sign": {"agree": 6, "disagree": 0, "too_close_to_tell": 3}, "on_each_pair's_order": {"agree": 11, "disagree": 0, "too_close_to_tell": 25}, "mean_difference": -0.00222, "mean_absolute_difference_as_percent_of_the_mean_size": 28.0, "mean_absolute_difference_in_changes_between_members_as_percent_of_their_mean_size": 53.6}, "RPBE against rev-vdW-DF2": {"on_each_member's_sign": {"agree": 6, "disagree": 0, "too_close_to_tell": 3}, "on_each_pair's_order": {"agree": 11, "disagree": 0, "too_close_to_tell": 25}, "mean_difference": 0.0567, "mean_absolute_difference_as_percent_of_the_mean_size": 102.0, "mean_absolute_difference_in_changes_between_members_as_percent_of_their_mean_size": 103.6}}}]}